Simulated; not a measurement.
{"material": "amorphous Ta₁O₁.₅₂N₀.₆₅ on monolayer MoS₂", "family": "amorphous insulators on monolayer channels", "design": {"channel": "MoS2", "host": "Ta", "guest": null, "share": 0.5, "nitrogen": 0.3}, "what": "band alignment of amorphous Ta₁O₁.₅₂N₀.₆₅ and monolayer MoS₂, as the mean of 16 stacks", "method": "A stack is periodic, with one perfect trigonal prismatic sheet of 12 formula units between the two faces of a film of the insulator. The film was melted and quenched alone by the learned potential PET-MAD, with every mass set to 25 u, and four hydrogens on each face, which extra anions balance (two H₂O in an oxide). Restraints kept it within 21 Å, the anions apart, and each hydrogen on an anion near its face. That potential, with D3's dispersion, laid the sheet on the film and set the stack's height. Then r²SCAN+rVV10 relaxed its atoms for up to about eight steps at Γ, and r²SCAN at one other k-point lined up the sheet and the film's middle by the potentials at their atoms. The insulator's edges are medians over 6 cells of the glass alone, which PET-MAD quenched and r²SCAN relaxed. They are from PBE0 with 1/ε∞ of exact exchange, in one snapshot of PET-MAD's zero-point and 300 K vibrations. The sheet is cut from the 2H crystal, as r²SCAN+rVV10 relaxes that. Its edges are the free sheet's in HSE06, each moved as spin–orbit coupling moves r²SCAN's. The code is our DFT code, but for the crystal, the spin–orbit shifts and the glass's ε∞, which are VASP's. The optical permittivity is from r²SCAN in VASP.", "check_against_measurements": {"summary": "This method failed its check, against 20 barriers for holes by photoemission on MoS₂ and WS₂ of one or more layers. A change of insulator was 1.31 eV off (root mean square), where 0.5 was allowed and predicting no change gives 1.28. The values were 1.0 eV off, and the worst, one each of TiO₂ and ZnO, 2.5 eV. Three changes of channel on silica were 0.95 eV off, against 0.57. Six conduction edges by internal photoemission were from 0.4 eV too low to 1.4 eV too high. These figures are from before hydrogen was tethered to the anions in the melt. The channel's gap, which the barrier for electrons subtracts, is unchecked, as are the density, the permittivity and the bonds.", "properties": {}}, "caveats": ["The barriers rest on the dipoles of the film's faces, which the potential and the assumed amount of hydrogen set, and the standard errors leave that out. The potential feels no long-range field, and nothing keeps a film unpolarised. So a stack's barriers are for the film's middle, between faces whose own can differ by 2 eV. An insulator that is grown on a sheet may meet it quite differently, and its screening of the sheet's gap isn't included.", "A stack has a gap if r²SCAN gives it over 0.3 eV at its one k-point. The others are averaged in, and the mean is unsound if they are the majority.", "By our own rule, a cell is partly crystallised if its cations' strongest Bragg peak is over half a perfect crystal's. Glassy ones have 0.15 to 0.4 of it, and some lie between.", "The hybrid's gaps of these glasses can miss those of real films by about 2 eV either way. Silica's is 9.9 eV against a measured 8.9 (Afanas'ev and Stesmans, 2000).", "The quick quench leaves defects in some films, such as molecules of water, or silicon with under four anions."], "percent_of_stacks_with_a_gap": 93.75, "channel_gap_ev": 2.088, "values": {"electron_barrier_ev": 0.726, "hole_barrier_ev": 0.997, "insulator_gap_ev": 3.812, "density_g_cm3": 7.72, "optical_permittivity": 5.346}, "standard_errors_of_sampling": {"electron_barrier_ev": 0.118, "hole_barrier_ev": 0.106, "insulator_gap_ev": 0.124, "density_g_cm3": 0.196, "optical_permittivity": 0.179}, "standard_deviation_between_stacks_ev": 0.321, "with_the_glass_edges_from": {"r2scan": {"electron_barrier_ev": 0.38, "hole_barrier_ev": 0.499}, "hse06": {"electron_barrier_ev": 0.719, "hole_barrier_ev": 0.958}, "dielectric_dependent_pbe0_at_rest": {"electron_barrier_ev": 0.875, "hole_barrier_ev": 1.071}}, "partly_crystallised_but_counted_with_the_rest": {"stacks": "0 of 16", "cells_of_the_glass": "0 of 6"}, "estimate_for_four_sheets": {"how": "No such stack was calculated. Four free sheets' edges are placed by the potentials at their outermost sheet's atoms, in the monolayer's line-up. They are from a 6×6 k-mesh, which can widen the gap by about 0.1 eV.", "electron_barrier_ev": 0.734, "hole_barrier_ev": 1.537, "channel_gap_ev": 1.541}, "definitions": "The barrier for holes is the channel's valence edge less the insulator's, and that for electrons is the insulator's conduction edge less the channel's. By our own rule, the glass's valence edge passes over one filled level for every 20 anions, which in oxides usually puts it 0.2 to 0.7 eV under the highest, and with nitrogen can put it further. Its conduction edge passes over up to as many empty levels that are spread over fewer than ten atoms.", "run_times": ["r²SCAN and HSE06 on the channel in our DFT code, 2 runs (3 to 12 atoms): 8 to 30 s each on 16 vCPUs (AMD EPYC, Intel Xeon).", "melt, quench and vibrations of the glass with PET-MAD, 6 runs (98 atoms): 1,614 to 2,679 s each on 4 vCPUs (AMD EPYC).", "r²SCAN relaxation of the glass in our DFT code, 6 runs (98 atoms): 198 to 735 s each on 16 vCPUs (AMD EPYC, Intel Xeon).", "levels of the glass in our DFT code, once with HSE06 and twice with dielectric-dependent PBE0, 6 runs (98 atoms): 195 to 745 s each on 16 vCPUs (AMD EPYC, Intel Xeon).", "melt and quench of the film with PET-MAD, 16 runs (123 atoms): 758 to 1,588 s each on 4 vCPUs (AMD EPYC, Intel Xeon).", "relaxation of the sheet on the film with PET-MAD and D3, 16 runs (159 atoms): 485 to 645 s each on 4 vCPUs (AMD EPYC).", "r²SCAN+rVV10 relaxation of the stack in our DFT code, 16 runs (159 atoms): 63 to 234 s each on 16 vCPUs (AMD EPYC, Intel Xeon)."]}